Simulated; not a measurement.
{"formula": "Cs2NbSCl5", "space_group": "I4mm", "property": "orbital make-up of the electronic states", "method": {"name": "r²SCAN+rVV10, with Löwdin's projections of the states", "program": "our DFT code", "known_error": "In our tests on 61 crystals, our DFT code and VASP agreed within 0.05 eV on a centre and 1 point on a share nine times in ten, but another choice of orbitals often changes a share by 10 to 60% of itself, and typically moves a centre by 0.1 eV, or by 0.3 for an early metal's d and 0.7 for a metal's p."}, "notes": ["Our DFT code projects the states on free atoms' orbitals, made orthogonal by Löwdin's method, and our own script averages over energy, so counts and shares are approximate.", "A shell's centre is the mean energy of the middle 80% of its filled states, over all its element's atoms, and its marks are the means around their 10% and 90% points. Its count includes its share of the bonds, so a formally empty shell has one too.", "Energies are from the valence-band top, and states are counted down to −17 eV. A shell may have gaps between its marks, so its centre is a mean and needn't be a level. Weight in a distant band can pull a mark far out, and the centre too.", "The shares of the highest filled and the lowest empty state are means over any states that are degenerate with them. Those within 0.3 eV can differ, since a flatter band nearby can outweigh that state.", "The rest of the states lies in shells that aren't named, such as most elements' outer s, or in no orbital, as between the atoms. Most metals' empty p shells aren't projected on, so their neighbours' counts and shares take in part of that weight.", "The empty d shell of Cs isn't projected on, so the other atoms' shares take in part of that weight.", "These states are calculated without spin–orbit coupling, which would split Cs 5p.", "The remaining notes are on the crystal's structure and ground state.", "The gap of a halide in r²SCAN+rVV10 is typically 25 to 35% too narrow, by our tests."], "values": {"filled_shells": {"Cs 5p": {"electrons_per_atom": 6.0, "centre_eV": -6.23, "lower_mark_eV": -6.4, "upper_mark_eV": -5.7}, "Nb 4d": {"electrons_per_atom": 3.6, "centre_eV": null, "lower_mark_eV": null, "upper_mark_eV": -1.1}, "S 3p": {"electrons_per_atom": 4.5, "centre_eV": -0.91, "lower_mark_eV": -2.6, "upper_mark_eV": -0.2}, "Cl 3p": {"electrons_per_atom": 5.5, "centre_eV": -1.81, "lower_mark_eV": -3.3, "upper_mark_eV": -0.4}}, "shares_within_0.3_eV_of_the_valence_band_top_percent": {"Cl 3p": 54, "S 3p": 38, "Nb 4d": 6, "the rest": 2}, "shares_within_0.3_eV_of_the_conduction_band_bottom_percent": {"Nb 4d": 73, "Cl 3p": 22, "the rest": 5}, "shares_of_the_highest_filled_state_percent": {"Cl 3p": 54, "S 3p": 37, "Nb 4d": 8, "the rest": 1}, "shares_of_the_lowest_empty_state_percent": {"Nb 4d": 75, "Cl 3p": 16, "the rest": 8}}, "structure": {"cell": {"a": 7.179, "c": 10.374}, "sites": [["Cs", "4b", 0, 0.5, 0], ["Nb", "2a", 0, 0, 0.2287], ["S", "2a", 0, 0, 0.0172], ["Cl", "2a", 0, 0, 0.4798], ["Cl", "8c", 0.2371, 0.2371, 0.2525]], "relaxed_in": "r²SCAN+rVV10", "starting_structure": "a calculated one from the Alexandria database"}, "ground_state": {"method": "r²SCAN+rVV10", "program": "our DFT code", "energy_above_hull_meV_per_atom": 0, "magnetic_order": "none"}, "notes_on_the_results": {"notes": ["Part of Nb 4d lies far down, among the s bands, which pull its lower mark down to −10.1 eV, and can pull its centre too, which comes out at −3.17 eV, so neither is given as a value.", "The highest energy at which Cs 5p holds most of the states is −6.09 eV, and the next band begins 2.20 eV above that."]}, "run_times": {"this_property": ["Our DFT code, r²SCAN+rVV10 single point with density of states (9 atoms, 5×5×5 k-mesh, 11×11×11 k-mesh for the density of states): 18 s on 16 vCPUs (AMD EPYC)."]}}